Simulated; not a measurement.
{"formula": "Cu2GeSeS2", "space_group": "Imm2", "property": "shifts of the vibrations at Γ with pressure", "method": {"name": "harmonic modes at Γ, from force constants by perturbation theory in r²SCAN, in cells with 2% less and more volume, with the shape and atoms relaxed", "program": "The DFT code, with our own scripts for the modes and their slopes", "known_error": "In our only test on a metal, Sb, the slope was nearly twice the measured one, while in 14 insulators without moments, half of 62 measured slopes, all under 10 cm⁻¹ per GPa, were met within 0.4."}, "notes": ["A Grüneisen parameter is −d ln ν/d ln V, and a slope is that times the frequency over the bulk modulus, both at zero pressure and 0 K.", "In our tests, two codes' Grüneisen parameters differed by up to 0.15 for lines above 170 cm⁻¹, and mostly by up to 0.4 for those from 90 to 150, and none under 90 was compared. For a line near 90 cm⁻¹ that pressure softens fast, they were −5.9 and −4.4.", "In our tests on 20 non-magnetic metals in r²SCAN, 1.5 times the k-points along each axis changed the highest line's Grüneisen parameter by 3% or less in 18, and by 10 and 14% in the other two.", "The k-points can move a metal's low modes far: in our tests a denser mesh raised one by half in one metal, and made a large imaginary one real in another.", "The remaining notes are on the crystal's structure and ground state.", "r²SCAN puts Cu's and Ag's filled d levels too high, so such a compound's gap is typically 0.6 to 1.1 eV too narrow, and can close."], "caution": "Some of these results are doubtful; see the notes after them.", "values": {"highest_mode_slope_cm-1_per_GPa": 6.7, "highest_mode_gruneisen_parameter": 1.33, "least_gruneisen_parameter_of_modes_from_50_cm-1": -0.8, "modes": [{"frequency_cm-1": 68, "symmetry": "A2", "allowed_in": "Raman", "gruneisen_parameter": -0.8, "slope_cm-1_per_GPa": -0.7, "kinetic_energy_and_motion": "Cu 80%, S 20%"}, {"frequency_cm-1": 85, "symmetry": "B1", "allowed_in": "Raman and infrared", "gruneisen_parameter": -0.2, "slope_cm-1_per_GPa": -0.3, "kinetic_energy_and_motion": "Cu 37%, Ge 28%, Se 27%"}, {"frequency_cm-1": 88, "symmetry": "B2", "allowed_in": "Raman and infrared", "gruneisen_parameter": 1.6, "slope_cm-1_per_GPa": 1.8, "kinetic_energy_and_motion": "Cu 70%, Ge 18%"}, {"frequency_cm-1": 108, "symmetry": "A1", "allowed_in": "Raman and infrared", "gruneisen_parameter": 1.1, "slope_cm-1_per_GPa": 1.5, "kinetic_energy_and_motion": "Cu 86%"}, {"frequency_cm-1": 129, "symmetry": "A1", "allowed_in": "Raman and infrared", "gruneisen_parameter": 3.1, "slope_cm-1_per_GPa": 5.2, "kinetic_energy_and_motion": "Cu 61%, Se 24%"}, {"frequency_cm-1": 151, "symmetry": "B2", "allowed_in": "Raman and infrared", "gruneisen_parameter": 2.6, "slope_cm-1_per_GPa": 5.2, "kinetic_energy_and_motion": "Cu 58%, Se 35%"}, {"frequency_cm-1": 179, "symmetry": "B2", "allowed_in": "Raman and infrared", "gruneisen_parameter": 1.74, "slope_cm-1_per_GPa": 4.1, "kinetic_energy_and_motion": "Se 38%, Cu 30%, Ge 24%"}, {"frequency_cm-1": 203, "symmetry": "B1", "allowed_in": "Raman and infrared", "gruneisen_parameter": 1.55, "slope_cm-1_per_GPa": 4.1, "kinetic_energy_and_motion": "Ge 51%, Se 49%"}, {"frequency_cm-1": 234, "symmetry": "A1", "allowed_in": "Raman and infrared", "gruneisen_parameter": 1.19, "slope_cm-1_per_GPa": 3.6, "kinetic_energy_and_motion": "Se 46%, Ge 38%, S 15%"}, {"frequency_cm-1": 262, "symmetry": "B1", "allowed_in": "Raman and infrared", "gruneisen_parameter": 2.31, "slope_cm-1_per_GPa": 7.9, "kinetic_energy_and_motion": "S 73%, Cu 25%; stretches Cu–S"}, {"frequency_cm-1": 268, "symmetry": "B2", "allowed_in": "Raman and infrared", "gruneisen_parameter": 1.84, "slope_cm-1_per_GPa": 6.4, "kinetic_energy_and_motion": "S 93%; stretches Cu–S"}, {"frequency_cm-1": 277, "symmetry": "A1", "allowed_in": "Raman and infrared", "gruneisen_parameter": 1.83, "slope_cm-1_per_GPa": 6.6, "kinetic_energy_and_motion": "S 79%, Cu 15%; stretches Cu–S"}, {"frequency_cm-1": 281, "symmetry": "A2", "allowed_in": "Raman", "gruneisen_parameter": 2.21, "slope_cm-1_per_GPa": 8.1, "kinetic_energy_and_motion": "S 80%, Cu 20%; stretches Cu–S"}, {"frequency_cm-1": 363, "symmetry": "A1", "allowed_in": "Raman and infrared", "gruneisen_parameter": 1.39, "slope_cm-1_per_GPa": 6.6, "kinetic_energy_and_motion": "S 80%, Ge 19%; stretches Ge–S"}, {"frequency_cm-1": 386, "symmetry": "B2", "allowed_in": "Raman and infrared", "gruneisen_parameter": 1.33, "slope_cm-1_per_GPa": 6.7, "kinetic_energy_and_motion": "S 70%, Ge 30%; stretches Ge–S"}], "bulk_modulus_GPa": 77, "percent_change_of_axes_for_1_percent_of_volume": {"a": 0.33, "b": 0.32, "c": 0.35}}, "structure": {"cell": {"a": 3.83, "b": 11.264, "c": 5.378}, "sites": [["Cu", "4d", 0, 0.323, 0], ["Ge", "2a", 0, 0, 0.057], ["Se", "2b", 0, 0.5, 0.2689], ["S", "4d", 0, 0.1684, 0.2734]], "relaxed_in": "r²SCAN", "starting_structure": "a calculated one, made by putting other elements into a structure from the Materials Project or the Crystallography Open Database and relaxing it with the learned potential PET-OMat"}, "ground_state": {"method": "r²SCAN", "program": "dft", "energy_above_hull_meV_per_atom": 2, "magnetic_order": "none"}, "notes_on_the_results": {"notes": ["If it's really a metal, free electrons largely hide the infrared lines.", "A separate calculation of its harmonic spectrum, by frozen waves, found no imaginary mode at its own wavevectors."]}, "run_times": {"this_property": ["r²SCAN relaxation in a fixed cell, 6 runs (6 atoms, 960 k-points): from 12 s (3 steps) to 88 s (5 steps) on 16 vCPUs, summing to 3.9 min.", "r²SCAN DFPT Γ-point phonons with their ground state, 3 runs (6 atoms, 960 k-points): 19 to 22 min each on 16 vCPUs (Intel Xeon), summing to 61 min.", "Together these used 17 vCPU-hours."]}}